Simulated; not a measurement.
{"material": "amorphous Zr₀.₆Si₀.₄O₁.₄₅N₀.₃₆ on 4H-SiC", "family": "amorphous insulators on GaN and silicon carbide", "design": {"channel": "4H-SiC", "host": "Zr", "guest": "Si", "share": 0.4, "nitrogen": 0.2}, "what": "one periodic stack of amorphous Zr₀.₆Si₀.₄O₁.₄₅N₀.₃₆ and 4H-SiC(0001), with two interfaces", "formula": "Zr21C120H24N14O61Si134", "method": "Quenched from the melt with the learned potential PET-MAD, and partly relaxed in r²SCAN with the channel's inner planes held. The barriers use this stack's line-up, HSE06 edges for the channel, and dielectric-dependent PBE0 edges for the vibrating glass. The channel is two mirrored halves, whose backs are capped with hydrogen and face each other across a gap.", "check_against_measurements": {"summary": "Barriers for holes were compared with 18 photoemission values from three groups, mostly of simple oxides on GaN. A change of insulator within one group's values was 0.63 eV off, against 1.03 eV for predicting no change, but among the metal oxides alone it was hardly better than predicting no change. Barriers for electrons failed the same check (1.6 eV off, no better than no change), and oxynitrides, the interface's own dipole and the other properties are unchecked.", "properties": {"barrier for holes": {"bar": "missed, with an error in a change of 0.63 eV, where 0.5 was allowed and predicting no change gives 1.03", "least_change_taken_as_resolved": "0.65 eV"}}, "failed": {"barrier for electrons": "an error in a change of 1.63 eV, against a bar of 0.50 and 1.60 for predicting no change"}}, "known_limit": "Against 12 measured cases on GaN and SiC, ten of this method's conduction edges were within about 0.8 eV, as often high as low. MgO's was about 3 eV too low, and that of an oxide of Al and Ti 1.5 eV too high. So a change in the barrier for electrons between insulators was no better than predicting none.", "caveats": ["By our own rule, a cell is partly crystallised if its cations' strongest Bragg peak is over half a perfect crystal's. Glassy ones have 0.15 to 0.4 of it, and some lie between.", "The hybrid's gaps of these glasses can miss those of real films by about 2 eV either way. Silica's is 9.9 eV against a measured 8.9 (Afanas'ev and Stesmans, 2000), and MgO's barriers on GaN are 2.3 eV for holes and 0.1 for electrons, against a measured 1.2 and 2.8 (Supardan and colleagues, 2019)."], "quench_ps": 13.8, "partly_crystallised": false, "strongest_bragg_peak_of_the_cations": 0.358, "barriers_ev": {"electrons": 0.869, "holes": 1.401}, "r2scan_gap_at_one_k_point_ev": 1.884, "largest_force_left_ev_angstrom": 0.068, "structure_from_learned_potential": {"lattice_angstrom": [[9.228, 5.328, 0.0], [-9.228, 5.328, 0.0], [0.0, 0.0, 45.596]], "sites_fractional": [["Si", 0.9923, 0.5033, 0.602], ["Si", 0.1689, 0.8397, 0.6043], ["Si", 0.008, 0.0119, 0.6005], ["Si", 0.1682, 0.3422, 0.6001], ["Si", 0.3337, 0.6676, 0.6011], ["Si", 0.3374, 0.1708, 0.6004], ["Si", 0.5011, 0.5019, 0.602], ["Si", 0.6657, 0.8354, 0.601], ["Si", 0.5012, 0.9994, 0.601], ["Si", 0.6637, 0.3321, 0.6008], ["Si", 0.8344, 0.6739, 0.6006], ["Si", 0.8361, 0.1712, 0.6006], ["C", 0.1649, 0.6698, 0.5897], ["C", 0.3345, 0.0007, 0.5881], ["C", 0.1717, 0.175, 0.5866], ["C", 0.3365, 0.5043, 0.5867], ["C", 0.5002, 0.8341, 0.5869], ["C", 0.5011, 0.3368, 0.5867], ["C", 0.6661, 0.6702, 0.5876], ["C", 0.8347, 0.0021, 0.588], ["C", 0.667, 0.1661, 0.5872], ["C", 0.83, 0.5037, 0.5869], ["C", 0.0047, 0.8405, 0.5884], ["C", 0.9991, 0.339, 0.5872], ["Si", 0.166, 0.6674, 0.5468], ["Si", 0.3332, 0.9995, 0.5463], ["Si", 0.1678, 0.1684, 0.5456], ["Si", 0.3342, 0.5006, 0.5457], ["Si", 0.5001, 0.8331, 0.5457], ["Si", 0.5001, 0.3343, 0.5458], ["Si", 0.666, 0.6669, 0.546], ["Si", 0.8333, 0.0, 0.546], ["Si", 0.6666, 0.1664, 0.5458], ["Si", 0.8326, 0.5005, 0.5459], ["Si", 0.0015, 0.8346, 0.5463], ["Si", 0.9996, 0.3347, 0.5458], ["C", 0.1667, 0.5, 0.5321], ["C", 0.3333, 0.8333, 0.5321], ["C", 0.1667, 1.0, 0.5321], ["C", 0.3333, 0.3333, 0.5321], ["C", 0.5, 0.6667, 0.5321], ["C", 0.5, 0.1667, 0.5321], ["C", 0.6667, 0.5, 0.5321], ["C", 0.8333, 0.8333, 0.5321], ["C", 0.6667, 1.0, 0.5321], ["C", 0.8333, 0.3333, 0.5321], ["C", 0.0, 0.6667, 0.5321], ["C", 0.0, 0.1667, 0.5321], ["Si", 0.1667, 0.5, 0.4906], ["Si", 0.3333, 0.8333, 0.4906], ["Si", 0.1667, 1.0, 0.4906], ["Si", 0.3333, 0.3333, 0.4906], ["Si", 0.5, 0.6667, 0.4906], ["Si", 0.5, 0.1667, 0.4906], ["Si", 0.6667, 0.5, 0.4906], ["Si", 0.8333, 0.8333, 0.4906], ["Si", 0.6667, 1.0, 0.4906], ["Si", 0.8333, 0.3333, 0.4906], ["Si", 0.0, 0.6667, 0.4906], ["Si", 0.0, 0.1667, 0.4906], ["C", 0.1667, 0.6667, 0.4768], ["C", 0.3333, 0.0, 0.4768], ["C", 0.1667, 0.1667, 0.4768], ["C", 0.3333, 0.5, 0.4768], ["C", 0.5, 0.8333, 0.4768], ["C", 0.5, 0.3333, 0.4768], ["C", 0.6667, 0.6667, 0.4768], ["C", 0.8333, 0.0, 0.4768], ["C", 0.6667, 0.1667, 0.4768], ["C", 0.8333, 0.5, 0.4768], ["C", 0.0, 0.8333, 0.4768], ["C", 0.0, 0.3333, 0.4768], ["Si", 0.1667, 0.6667, 0.4353], ["Si", 0.3333, 0.0, 0.4353], ["Si", 0.1667, 0.1667, 0.4353], ["Si", 0.3333, 0.5, 0.4353], ["Si", 0.5, 0.8333, 0.4353], ["Si", 0.5, 0.3333, 0.4353], ["Si", 0.6667, 0.6667, 0.4353], ["Si", 0.8333, 0.0, 0.4353], ["Si", 0.6667, 0.1667, 0.4353], ["Si", 0.8333, 0.5, 0.4353], ["Si", 0.0, 0.8333, 0.4353], ["Si", 0.0, 0.3333, 0.4353], ["C", 1.0, 0.5, 0.4217], ["C", 0.1667, 0.8333, 0.4217], ["C", 0.0, 0.0, 0.4217], ["C", 0.1667, 0.3333, 0.4217], ["C", 0.3333, 0.6667, 0.4217], ["C", 0.3333, 0.1667, 0.4217], ["C", 0.5, 0.5, 0.4217], ["C", 0.6667, 0.8333, 0.4217], ["C", 0.5, 1.0, 0.4217], ["C", 0.6667, 0.3333, 0.4217], ["C", 0.8333, 0.6667, 0.4217], ["C", 0.8333, 0.1667, 0.4217], ["Si", 1.0, 0.5, 0.3801], ["Si", 0.1667, 0.8333, 0.3801], ["Si", 0.0, 0.0, 0.3801], ["Si", 0.1667, 0.3333, 0.3801], ["Si", 0.3333, 0.6667, 0.3801], ["Si", 0.3333, 0.1667, 0.3801], ["Si", 0.5, 0.5, 0.3801], ["Si", 0.6667, 0.8333, 0.3801], ["Si", 0.5, 1.0, 0.3801], ["Si", 0.6667, 0.3333, 0.3801], ["Si", 0.8333, 0.6667, 0.3801], ["Si", 0.8333, 0.1667, 0.3801], ["C", 0.1667, 0.6667, 0.3663], ["C", 0.3333, 0.0, 0.3663], ["C", 0.1667, 0.1667, 0.3663], ["C", 0.3333, 0.5, 0.3663], ["C", 0.5, 0.8333, 0.3663], ["C", 0.5, 0.3333, 0.3663], ["C", 0.6667, 0.6667, 0.3663], ["C", 0.8333, 0.0, 0.3663], ["C", 0.6667, 0.1667, 0.3663], ["C", 0.8333, 0.5, 0.3663], ["C", 0.0, 0.8333, 0.3663], ["C", 0.0, 0.3333, 0.3663], ["H", 0.1667, 0.6667, 0.3428], ["H", 0.3333, 0.0, 0.3428], ["H", 0.1667, 0.1667, 0.3428], ["H", 0.3333, 0.5, 0.3428], ["H", 0.5, 0.8333, 0.3428], ["H", 0.5, 0.3333, 0.3428], ["H", 0.6667, 0.6667, 0.3428], ["H", 0.8333, 0.0, 0.3428], ["H", 0.6667, 0.1667, 0.3428], ["H", 0.8333, 0.5, 0.3428], ["H", 0.0, 0.8333, 0.3428], ["H", 0.0, 0.3333, 0.3428], ["Si", 0.005, 0.5061, 0.9986], ["Si", 0.1687, 0.8397, 0.9982], ["Si", 0.9924, 0.9939, 0.999], ["Si", 0.1636, 0.3315, 0.9989], ["Si", 0.3356, 0.6755, 0.0005], ["Si", 0.335, 0.1692, 0.0012], ["Si", 0.5021, 0.5029, 0.0074], ["Si", 0.6661, 0.8365, 0.001], ["Si", 0.5036, 0.0061, 0.9985], ["Si", 0.6697, 0.3356, 0.9989], ["Si", 0.8334, 0.6669, 0.9973], ["Si", 0.8335, 0.1718, 0.9971], ["C", 0.1688, 0.6721, 0.0139], ["C", 0.3364, 0.0031, 0.0137], ["C", 0.1629, 0.1645, 0.0127], ["C", 0.3322, 0.5018, 0.0122], ["C", 0.5022, 0.8386, 0.0138], ["C", 0.5029, 0.3367, 0.0143], ["C", 0.6678, 0.6703, 0.0143], ["C", 0.8325, 0.0033, 0.0132], ["C", 0.6685, 0.1695, 0.0133], ["C", 0.8353, 0.5027, 0.0124], ["C", 0.9993, 0.8337, 0.0129], ["C", 0.0008, 0.3362, 0.0128], ["Si", 0.1667, 0.668, 0.0549], ["Si", 0.3337, 0.9999, 0.0549], ["Si", 0.1646, 0.165, 0.0548], ["Si", 0.3321, 0.5001, 0.0556], ["Si", 0.5004, 0.8352, 0.0553], ["Si", 0.501, 0.3334, 0.0561], ["Si", 0.6678, 0.6678, 0.056], ["Si", 0.8335, 0.0013, 0.0549], ["Si", 0.6675, 0.1671, 0.0546], ["Si", 0.8344, 0.5007, 0.0543], ["Si", 0.0002, 0.8333, 0.0545], ["Si", 0.9993, 0.3334, 0.0544], ["C", 0.1667, 0.5, 0.0689], ["C", 0.3333, 0.8333, 0.0689], ["C", 0.1667, 1.0, 0.0689], ["C", 0.3333, 0.3333, 0.0689], ["C", 0.5, 0.6667, 0.0689], ["C", 0.5, 0.1667, 0.0689], ["C", 0.6667, 0.5, 0.0689], ["C", 0.8333, 0.8333, 0.0689], ["C", 0.6667, 1.0, 0.0689], ["C", 0.8333, 0.3333, 0.0689], ["C", 0.0, 0.6667, 0.0689], ["C", 0.0, 0.1667, 0.0689], ["Si", 0.1667, 0.5, 0.1104], ["Si", 0.3333, 0.8333, 0.1104], ["Si", 0.1667, 1.0, 0.1104], ["Si", 0.3333, 0.3333, 0.1104], ["Si", 0.5, 0.6667, 0.1104], ["Si", 0.5, 0.1667, 0.1104], ["Si", 0.6667, 0.5, 0.1104], ["Si", 0.8333, 0.8333, 0.1104], ["Si", 0.6667, 1.0, 0.1104], ["Si", 0.8333, 0.3333, 0.1104], ["Si", 0.0, 0.6667, 0.1104], ["Si", 0.0, 0.1667, 0.1104], ["C", 0.1667, 0.6667, 0.1243], ["C", 0.3333, 0.0, 0.1243], ["C", 0.1667, 0.1667, 0.1243], ["C", 0.3333, 0.5, 0.1243], ["C", 0.5, 0.8333, 0.1243], ["C", 0.5, 0.3333, 0.1243], ["C", 0.6667, 0.6667, 0.1243], ["C", 0.8333, 0.0, 0.1243], ["C", 0.6667, 0.1667, 0.1243], ["C", 0.8333, 0.5, 0.1243], ["C", 0.0, 0.8333, 0.1243], ["C", 0.0, 0.3333, 0.1243], ["Si", 0.1667, 0.6667, 0.1657], ["Si", 0.3333, 0.0, 0.1657], ["Si", 0.1667, 0.1667, 0.1657], ["Si", 0.3333, 0.5, 0.1657], ["Si", 0.5, 0.8333, 0.1657], ["Si", 0.5, 0.3333, 0.1657], ["Si", 0.6667, 0.6667, 0.1657], ["Si", 0.8333, 0.0, 0.1657], ["Si", 0.6667, 0.1667, 0.1657], ["Si", 0.8333, 0.5, 0.1657], ["Si", 0.0, 0.8333, 0.1657], ["Si", 0.0, 0.3333, 0.1657], ["C", 1.0, 0.5, 0.1794], ["C", 0.1667, 0.8333, 0.1794], ["C", 0.0, 0.0, 0.1794], ["C", 0.1667, 0.3333, 0.1794], ["C", 0.3333, 0.6667, 0.1794], ["C", 0.3333, 0.1667, 0.1794], ["C", 0.5, 0.5, 0.1794], ["C", 0.6667, 0.8333, 0.1794], ["C", 0.5, 1.0, 0.1794], ["C", 0.6667, 0.3333, 0.1794], ["C", 0.8333, 0.6667, 0.1794], ["C", 0.8333, 0.1667, 0.1794], ["Si", 1.0, 0.5, 0.2209], ["Si", 0.1667, 0.8333, 0.2209], ["Si", 0.0, 0.0, 0.2209], ["Si", 0.1667, 0.3333, 0.2209], ["Si", 0.3333, 0.6667, 0.2209], ["Si", 0.3333, 0.1667, 0.2209], ["Si", 0.5, 0.5, 0.2209], ["Si", 0.6667, 0.8333, 0.2209], ["Si", 0.5, 1.0, 0.2209], ["Si", 0.6667, 0.3333, 0.2209], ["Si", 0.8333, 0.6667, 0.2209], ["Si", 0.8333, 0.1667, 0.2209], ["C", 0.1667, 0.6667, 0.2347], ["C", 0.3333, 0.0, 0.2347], ["C", 0.1667, 0.1667, 0.2347], ["C", 0.3333, 0.5, 0.2347], ["C", 0.5, 0.8333, 0.2347], ["C", 0.5, 0.3333, 0.2347], ["C", 0.6667, 0.6667, 0.2347], ["C", 0.8333, 0.0, 0.2347], ["C", 0.6667, 0.1667, 0.2347], ["C", 0.8333, 0.5, 0.2347], ["C", 0.0, 0.8333, 0.2347], ["C", 0.0, 0.3333, 0.2347], ["H", 0.1667, 0.6667, 0.2582], ["H", 0.3333, 0.0, 0.2582], ["H", 0.1667, 0.1667, 0.2582], ["H", 0.3333, 0.5, 0.2582], ["H", 0.5, 0.8333, 0.2582], ["H", 0.5, 0.3333, 0.2582], ["H", 0.6667, 0.6667, 0.2582], ["H", 0.8333, 0.0, 0.2582], ["H", 0.6667, 0.1667, 0.2582], ["H", 0.8333, 0.5, 0.2582], ["H", 0.0, 0.8333, 0.2582], ["H", 0.0, 0.3333, 0.2582], ["O", 0.8967, 0.3929, 0.7405], ["O", 0.347, 0.6927, 0.9648], ["O", 0.3115, 0.9652, 0.6951], ["Zr", 0.6987, 0.6577, 0.6688], ["O", 0.8662, 0.6165, 0.877], ["O", 0.0742, 0.9621, 0.6829], ["O", 0.494, 0.5326, 0.6973], ["N", 0.1803, 0.8532, 0.9608], ["N", 0.6573, 0.3191, 0.6377], ["O", 0.6903, 0.0379, 0.6795], ["Zr", 0.2064, 0.2257, 0.7907], ["Zr", 0.2446, 0.3204, 0.7239], ["O", 0.4, 0.8892, 0.7485], ["O", 0.1693, 0.3642, 0.6354], ["Zr", 0.88, 0.2178, 0.7648], ["O", 0.251, 0.8442, 0.7956], ["Si", 0.9356, 0.5137, 0.8835], ["Si", 0.8091, 0.4179, 0.658], ["O", 0.3486, 0.1699, 0.6358], ["O", 0.8114, 0.0532, 0.7307], ["O", 0.1989, 0.4753, 0.7031], ["O", 0.6061, 0.1385, 0.7341], ["Si", 0.7987, 0.8033, 0.946], ["N", 0.6433, 0.0283, 0.9058], ["Zr", 0.3715, 0.0741, 0.7338], ["Zr", 0.8763, 0.2388, 0.8382], ["O", 0.0857, 0.0258, 0.8661], ["O", 0.4948, 0.1674, 0.9069], ["N", 0.8382, 0.8564, 0.8343], ["Zr", 0.4945, 0.0269, 0.8732], ["O", 0.0312, 0.5256, 0.9633], ["O", 0.6746, 0.1304, 0.8481], ["Zr", 0.7066, 0.3563, 0.7202], ["O", 0.3435, 0.8863, 0.9149], ["O", 0.3508, 0.1822, 0.9664], ["Zr", 0.592, 0.6, 0.7379], ["O", 0.3561, 0.6653, 0.7868], ["O", 0.7533, 0.0367, 0.7903], ["N", 0.0805, 0.2404, 0.7575], ["Zr", 0.6965, 0.2215, 0.9304], ["O", 0.8475, 0.1741, 0.6364], ["Si", 0.2912, 0.7582, 0.7714], ["O", 0.6547, 0.8362, 0.6388], ["Zr", 0.5332, 0.8599, 0.9301], ["O", 0.5873, 0.6363, 0.7909], ["Zr", 0.3156, 0.0457, 0.9342], ["O", 0.3758, 0.0535, 0.8379], ["Si", 0.5675, 0.9018, 0.6585], ["O", 0.8989, 0.8781, 0.7638], ["O", 0.3419, 0.6646, 0.6369], ["Zr", 0.3213, 0.5024, 0.6637], ["O", 0.184, 0.1193, 0.9168], ["O", 0.6689, 0.8309, 0.9642], ["Si", 0.1052, 0.1195, 0.6666], ["O", 0.8984, 0.3266, 0.8004], ["O", 0.1157, 0.6213, 0.8929], ["Zr", 0.745, 0.7098, 0.8723], ["O", 0.7101, 0.511, 0.7445], ["O", 0.1882, 0.0981, 0.7325], ["O", 0.8332, 0.6933, 0.6361], ["N", 0.8156, 0.6747, 0.9614], ["O", 0.8467, 0.3944, 0.9085], ["Zr", 0.0617, 0.5421, 0.7151], ["Si", 0.2891, 0.0022, 0.8083], ["Si", 0.0075, 0.9983, 0.8349], ["O", 0.4777, 0.2654, 0.7116], ["O", 0.5033, 0.9765, 0.637], ["O", 0.946, 0.4293, 0.8554], ["O", 0.1585, 0.3193, 0.963], ["O", 0.5363, 0.5662, 0.8601], ["O", 0.7795, 0.7851, 0.7053], ["O", 0.9597, 0.5024, 0.6376], ["Si", 0.3661, 0.4575, 0.8521], ["O", 0.0315, 0.0481, 0.6355], ["Si", 0.156, 0.1736, 0.8856], ["O", 0.2969, 0.3024, 0.8695], ["Si", 0.8514, 0.1808, 0.6718], ["N", 0.5025, 0.5034, 0.6406], ["O", 0.1573, 0.6509, 0.7507], ["Zr", 0.59, 0.936, 0.7237], ["N", 0.8603, 0.3349, 0.6845], ["O", 0.6042, 0.793, 0.7485], ["O", 0.0322, 0.2161, 0.8939], ["O", 0.3758, 0.8115, 0.8615], ["Si", 0.4099, 0.5445, 0.7887], ["Si", 0.2864, 0.6641, 0.8795], ["O", 0.6614, 0.3237, 0.9638], ["O", 0.5135, 0.0093, 0.9621], ["Zr", 0.1868, 0.6891, 0.9393], ["Zr", 0.7464, 0.8512, 0.7925], ["O", 0.0261, 0.1558, 0.8231], ["O", 0.1313, 0.0051, 0.8108], ["N", 0.3836, 0.4441, 0.7568], ["N", 0.8394, 0.1765, 0.9591], ["O", 0.9736, 0.1371, 0.6838], ["O", 0.3474, 0.1214, 0.7805], ["N", 0.7541, 0.808, 0.9108], ["O", 0.4857, 0.8003, 0.6866], ["N", 0.3315, 0.4151, 0.8149], ["Zr", 0.4816, 0.3185, 0.6655], ["Zr", 0.0042, 0.1705, 0.9383], ["O", 0.2657, 0.5283, 0.8601], ["O", 0.1728, 0.8526, 0.6408], ["O", 0.3651, 0.6665, 0.9102], ["O", 0.0754, 0.7077, 0.6914], ["Zr", 0.9456, 0.9722, 0.7257], ["Si", 0.1619, 0.8682, 0.6765], ["N", 0.7282, 0.4871, 0.6817], ["O", 0.9574, 0.9762, 0.9615], ["N", 0.2586, 0.2696, 0.6783]]}, "structure_after_r2scan": {"lattice_angstrom": [[9.228, 5.328, 0.0], [-9.228, 5.328, 0.0], [0.0, 0.0, 45.596]], "sites_fractional": [["Si", 0.9907, 0.4984, 0.6021], ["Si", 0.1673, 0.8346, 0.6041], ["Si", 0.0062, 0.0071, 0.6005], ["Si", 0.1669, 0.3379, 0.6004], ["Si", 0.3323, 0.6633, 0.6013], ["Si", 0.3355, 0.166, 0.6005], ["Si", 0.4997, 0.4974, 0.6022], ["Si", 0.665, 0.8316, 0.6007], ["Si", 0.5003, 0.9951, 0.6012], ["Si", 0.6622, 0.3273, 0.601], ["Si", 0.8334, 0.6693, 0.6007], ["Si", 0.835, 0.1665, 0.6007], ["C", 0.1636, 0.6656, 0.5898], ["C", 0.3335, 0.9968, 0.5883], ["C", 0.1701, 0.171, 0.5868], ["C", 0.3351, 0.5004, 0.5869], ["C", 0.4989, 0.8303, 0.587], ["C", 0.4996, 0.3326, 0.5869], ["C", 0.6654, 0.6664, 0.5877], ["C", 0.8339, 0.9986, 0.5879], ["C", 0.6663, 0.1623, 0.5874], ["C", 0.829, 0.4998, 0.5871], ["C", 0.0033, 0.8365, 0.5885], ["C", 0.9981, 0.335, 0.5875], ["Si", 0.1657, 0.6665, 0.5468], ["Si", 0.3331, 0.9988, 0.5463], ["Si", 0.1677, 0.1679, 0.5457], ["Si", 0.3341, 0.4999, 0.5458], ["Si", 0.4998, 0.8325, 0.5457], ["Si", 0.4999, 0.3336, 0.5459], ["Si", 0.6658, 0.6661, 0.546], ["Si", 0.8332, 0.9995, 0.546], ["Si", 0.6664, 0.1656, 0.546], ["Si", 0.8323, 0.4998, 0.546], ["Si", 0.0013, 0.834, 0.5464], ["Si", 0.9994, 0.3339, 0.546], ["C", 0.1667, 0.5, 0.5321], ["C", 0.3333, 0.8333, 0.5321], ["C", 0.1667, 1.0, 0.5321], ["C", 0.3333, 0.3333, 0.5321], ["C", 0.5, 0.6667, 0.5321], ["C", 0.5, 0.1667, 0.5321], ["C", 0.6667, 0.5, 0.5321], ["C", 0.8333, 0.8333, 0.5321], ["C", 0.6667, 1.0, 0.5321], ["C", 0.8333, 0.3333, 0.5321], ["C", 0.0, 0.6667, 0.5321], ["C", 0.0, 0.1667, 0.5321], ["Si", 0.1667, 0.5, 0.4906], ["Si", 0.3333, 0.8333, 0.4906], ["Si", 0.1667, 1.0, 0.4906], ["Si", 0.3333, 0.3333, 0.4906], ["Si", 0.5, 0.6667, 0.4906], ["Si", 0.5, 0.1667, 0.4906], ["Si", 0.6667, 0.5, 0.4906], ["Si", 0.8333, 0.8333, 0.4906], ["Si", 0.6667, 1.0, 0.4906], ["Si", 0.8333, 0.3333, 0.4906], ["Si", 0.0, 0.6667, 0.4906], ["Si", 0.0, 0.1667, 0.4906], ["C", 0.1667, 0.6667, 0.4768], ["C", 0.3333, 0.0, 0.4768], ["C", 0.1667, 0.1667, 0.4768], ["C", 0.3333, 0.5, 0.4768], ["C", 0.5, 0.8333, 0.4768], ["C", 0.5, 0.3333, 0.4768], ["C", 0.6667, 0.6667, 0.4768], ["C", 0.8333, 0.0, 0.4768], ["C", 0.6667, 0.1667, 0.4768], ["C", 0.8333, 0.5, 0.4768], ["C", 0.0, 0.8333, 0.4768], ["C", 0.0, 0.3333, 0.4768], ["Si", 0.1667, 0.6667, 0.4353], ["Si", 0.3333, 0.0, 0.4353], ["Si", 0.1667, 0.1667, 0.4353], ["Si", 0.3333, 0.5, 0.4353], ["Si", 0.5, 0.8333, 0.4353], ["Si", 0.5, 0.3333, 0.4353], ["Si", 0.6667, 0.6667, 0.4353], ["Si", 0.8333, 0.0, 0.4353], ["Si", 0.6667, 0.1667, 0.4353], ["Si", 0.8333, 0.5, 0.4353], ["Si", 0.0, 0.8333, 0.4353], ["Si", 0.0, 0.3333, 0.4353], ["C", 1.0, 0.5, 0.4217], ["C", 0.1667, 0.8333, 0.4217], ["C", 0.0, 0.0, 0.4217], ["C", 0.1667, 0.3333, 0.4217], ["C", 0.3333, 0.6667, 0.4217], ["C", 0.3333, 0.1667, 0.4217], ["C", 0.5, 0.5, 0.4217], ["C", 0.6667, 0.8333, 0.4217], ["C", 0.5, 1.0, 0.4217], ["C", 0.6667, 0.3333, 0.4217], ["C", 0.8333, 0.6667, 0.4217], ["C", 0.8333, 0.1667, 0.4217], ["Si", 1.0, 0.5, 0.3801], ["Si", 0.1667, 0.8333, 0.3801], ["Si", 0.0, 0.0, 0.3801], ["Si", 0.1667, 0.3333, 0.3801], ["Si", 0.3333, 0.6667, 0.3801], ["Si", 0.3333, 0.1667, 0.3801], ["Si", 0.5, 0.5, 0.3801], ["Si", 0.6667, 0.8333, 0.3801], ["Si", 0.5, 1.0, 0.3801], ["Si", 0.6667, 0.3333, 0.3801], ["Si", 0.8333, 0.6667, 0.3801], ["Si", 0.8333, 0.1667, 0.3801], ["C", 0.1667, 0.6667, 0.3663], ["C", 0.3333, 0.0, 0.3663], ["C", 0.1667, 0.1667, 0.3663], ["C", 0.3333, 0.5, 0.3663], ["C", 0.5, 0.8333, 0.3663], ["C", 0.5, 0.3333, 0.3663], ["C", 0.6667, 0.6667, 0.3663], ["C", 0.8333, 0.0, 0.3663], ["C", 0.6667, 0.1667, 0.3663], ["C", 0.8333, 0.5, 0.3663], ["C", 0.0, 0.8333, 0.3663], ["C", 0.0, 0.3333, 0.3663], ["H", 0.1667, 0.6667, 0.3428], ["H", 0.3333, 0.0, 0.3428], ["H", 0.1667, 0.1667, 0.3428], ["H", 0.3333, 0.5, 0.3428], ["H", 0.5, 0.8333, 0.3428], ["H", 0.5, 0.3333, 0.3428], ["H", 0.6667, 0.6667, 0.3428], ["H", 0.8333, 0.0, 0.3428], ["H", 0.6667, 0.1667, 0.3428], ["H", 0.8333, 0.5, 0.3428], ["H", 0.0, 0.8333, 0.3428], ["H", 0.0, 0.3333, 0.3428], ["Si", 0.004, 0.5033, 0.9989], ["Si", 0.1675, 0.837, 0.9983], ["Si", 0.9909, 0.9913, 0.999], ["Si", 0.1611, 0.3274, 0.9985], ["Si", 0.3345, 0.6726, 0.0006], ["Si", 0.3338, 0.1662, 0.0008], ["Si", 0.5011, 0.5004, 0.0071], ["Si", 0.6649, 0.8331, 0.0015], ["Si", 0.5024, 0.0031, 0.9986], ["Si", 0.6689, 0.3331, 0.999], ["Si", 0.8323, 0.6641, 0.9977], ["Si", 0.8322, 0.1686, 0.9976], ["C", 0.1678, 0.6697, 0.014], ["C", 0.3354, 0.0008, 0.0136], ["C", 0.1622, 0.1619, 0.0125], ["C", 0.3306, 0.4986, 0.012], ["C", 0.5012, 0.8359, 0.0139], ["C", 0.5014, 0.334, 0.0141], ["C", 0.6667, 0.6673, 0.0146], ["C", 0.8316, 0.0005, 0.0134], ["C", 0.6672, 0.167, 0.0134], ["C", 0.8346, 0.5, 0.0126], ["C", 0.9985, 0.8317, 0.013], ["C", 0.0, 0.3339, 0.0128], ["Si", 0.1666, 0.6678, 0.0549], ["Si", 0.3335, 0.9994, 0.0548], ["Si", 0.1644, 0.1644, 0.0546], ["Si", 0.3319, 0.4994, 0.0555], ["Si", 0.5002, 0.8348, 0.0552], ["Si", 0.5008, 0.3331, 0.0559], ["Si", 0.6674, 0.667, 0.056], ["Si", 0.8332, 0.0008, 0.0549], ["Si", 0.6673, 0.1666, 0.0546], ["Si", 0.8343, 0.5001, 0.0543], ["Si", 0.0002, 0.833, 0.0545], ["Si", 0.9992, 0.3329, 0.0544], ["C", 0.1667, 0.5, 0.0689], ["C", 0.3333, 0.8333, 0.0689], ["C", 0.1667, 1.0, 0.0689], ["C", 0.3333, 0.3333, 0.0689], ["C", 0.5, 0.6667, 0.0689], ["C", 0.5, 0.1667, 0.0689], ["C", 0.6667, 0.5, 0.0689], ["C", 0.8333, 0.8333, 0.0689], ["C", 0.6667, 1.0, 0.0689], ["C", 0.8333, 0.3333, 0.0689], ["C", 0.0, 0.6667, 0.0689], ["C", 0.0, 0.1667, 0.0689], ["Si", 0.1667, 0.5, 0.1104], ["Si", 0.3333, 0.8333, 0.1104], ["Si", 0.1667, 1.0, 0.1104], ["Si", 0.3333, 0.3333, 0.1104], ["Si", 0.5, 0.6667, 0.1104], ["Si", 0.5, 0.1667, 0.1104], ["Si", 0.6667, 0.5, 0.1104], ["Si", 0.8333, 0.8333, 0.1104], ["Si", 0.6667, 1.0, 0.1104], ["Si", 0.8333, 0.3333, 0.1104], ["Si", 0.0, 0.6667, 0.1104], ["Si", 0.0, 0.1667, 0.1104], ["C", 0.1667, 0.6667, 0.1243], ["C", 0.3333, 0.0, 0.1243], ["C", 0.1667, 0.1667, 0.1243], ["C", 0.3333, 0.5, 0.1243], ["C", 0.5, 0.8333, 0.1243], ["C", 0.5, 0.3333, 0.1243], ["C", 0.6667, 0.6667, 0.1243], ["C", 0.8333, 0.0, 0.1243], ["C", 0.6667, 0.1667, 0.1243], ["C", 0.8333, 0.5, 0.1243], ["C", 0.0, 0.8333, 0.1243], ["C", 0.0, 0.3333, 0.1243], ["Si", 0.1667, 0.6667, 0.1657], ["Si", 0.3333, 0.0, 0.1657], ["Si", 0.1667, 0.1667, 0.1657], ["Si", 0.3333, 0.5, 0.1657], ["Si", 0.5, 0.8333, 0.1657], ["Si", 0.5, 0.3333, 0.1657], ["Si", 0.6667, 0.6667, 0.1657], ["Si", 0.8333, 0.0, 0.1657], ["Si", 0.6667, 0.1667, 0.1657], ["Si", 0.8333, 0.5, 0.1657], ["Si", 0.0, 0.8333, 0.1657], ["Si", 0.0, 0.3333, 0.1657], ["C", 1.0, 0.5, 0.1794], ["C", 0.1667, 0.8333, 0.1794], ["C", 0.0, 0.0, 0.1794], ["C", 0.1667, 0.3333, 0.1794], ["C", 0.3333, 0.6667, 0.1794], ["C", 0.3333, 0.1667, 0.1794], ["C", 0.5, 0.5, 0.1794], ["C", 0.6667, 0.8333, 0.1794], ["C", 0.5, 1.0, 0.1794], ["C", 0.6667, 0.3333, 0.1794], ["C", 0.8333, 0.6667, 0.1794], ["C", 0.8333, 0.1667, 0.1794], ["Si", 1.0, 0.5, 0.2209], ["Si", 0.1667, 0.8333, 0.2209], ["Si", 0.0, 0.0, 0.2209], ["Si", 0.1667, 0.3333, 0.2209], ["Si", 0.3333, 0.6667, 0.2209], ["Si", 0.3333, 0.1667, 0.2209], ["Si", 0.5, 0.5, 0.2209], ["Si", 0.6667, 0.8333, 0.2209], ["Si", 0.5, 1.0, 0.2209], ["Si", 0.6667, 0.3333, 0.2209], ["Si", 0.8333, 0.6667, 0.2209], ["Si", 0.8333, 0.1667, 0.2209], ["C", 0.1667, 0.6667, 0.2347], ["C", 0.3333, 0.0, 0.2347], ["C", 0.1667, 0.1667, 0.2347], ["C", 0.3333, 0.5, 0.2347], ["C", 0.5, 0.8333, 0.2347], ["C", 0.5, 0.3333, 0.2347], ["C", 0.6667, 0.6667, 0.2347], ["C", 0.8333, 0.0, 0.2347], ["C", 0.6667, 0.1667, 0.2347], ["C", 0.8333, 0.5, 0.2347], ["C", 0.0, 0.8333, 0.2347], ["C", 0.0, 0.3333, 0.2347], ["H", 0.1667, 0.6667, 0.2582], ["H", 0.3333, 0.0, 0.2582], ["H", 0.1667, 0.1667, 0.2582], ["H", 0.3333, 0.5, 0.2582], ["H", 0.5, 0.8333, 0.2582], ["H", 0.5, 0.3333, 0.2582], ["H", 0.6667, 0.6667, 0.2582], ["H", 0.8333, 0.0, 0.2582], ["H", 0.6667, 0.1667, 0.2582], ["H", 0.8333, 0.5, 0.2582], ["H", 0.0, 0.8333, 0.2582], ["H", 0.0, 0.3333, 0.2582], ["O", 0.8913, 0.3708, 0.7415], ["O", 0.3453, 0.6894, 0.965], ["O", 0.3053, 0.9451, 0.6952], ["Zr", 0.6987, 0.6454, 0.669], ["O", 0.8584, 0.5997, 0.8796], ["O", 0.0705, 0.9478, 0.6827], ["O", 0.4913, 0.5144, 0.6965], ["N", 0.1802, 0.8479, 0.9608], ["N", 0.6542, 0.3135, 0.638], ["O", 0.6886, 0.0244, 0.6797], ["Zr", 0.196, 0.1973, 0.7908], ["Zr", 0.2255, 0.3, 0.7243], ["O", 0.3955, 0.8687, 0.7487], ["O", 0.1696, 0.3583, 0.6359], ["Zr", 0.8664, 0.1921, 0.7658], ["O", 0.2508, 0.8217, 0.7968], ["Si", 0.9313, 0.4983, 0.8842], ["Si", 0.807, 0.4082, 0.6582], ["O", 0.344, 0.1631, 0.6359], ["O", 0.8061, 0.0304, 0.7308], ["O", 0.1937, 0.4641, 0.7036], ["O", 0.604, 0.1182, 0.7349], ["Si", 0.7956, 0.7965, 0.9463], ["N", 0.6399, 0.0152, 0.9071], ["Zr", 0.3671, 0.0543, 0.7335], ["Zr", 0.8843, 0.2218, 0.8427], ["O", 0.0784, 0.9991, 0.867], ["O", 0.4924, 0.1561, 0.9069], ["N", 0.8299, 0.8311, 0.8349], ["Zr", 0.4931, 0.0106, 0.8737], ["O", 0.0304, 0.5218, 0.9635], ["O", 0.6803, 0.1101, 0.8502], ["Zr", 0.703, 0.3362, 0.7202], ["O", 0.3387, 0.8762, 0.9143], ["O", 0.3491, 0.1747, 0.9658], ["Zr", 0.5816, 0.5726, 0.7377], ["O", 0.3448, 0.6381, 0.7859], ["O", 0.7325, 0.0015, 0.7883], ["N", 0.0672, 0.2098, 0.7582], ["Zr", 0.6879, 0.2082, 0.9313], ["O", 0.8451, 0.1658, 0.6365], ["Si", 0.2852, 0.7372, 0.7712], ["O", 0.6543, 0.8295, 0.6383], ["Zr", 0.5301, 0.8439, 0.9306], ["O", 0.5754, 0.609, 0.7904], ["Zr", 0.3105, 0.0365, 0.934], ["O", 0.3749, 0.0342, 0.8382], ["Si", 0.5654, 0.8912, 0.6581], ["O", 0.8917, 0.855, 0.7645], ["O", 0.3415, 0.6583, 0.6372], ["Zr", 0.3206, 0.4965, 0.6639], ["O", 0.1745, 0.1085, 0.9171], ["O", 0.6657, 0.8237, 0.9647], ["Si", 0.1017, 0.1064, 0.6668], ["O", 0.9007, 0.2908, 0.803], ["O", 0.1121, 0.6072, 0.8928], ["Zr", 0.735, 0.6897, 0.8734], ["O", 0.7003, 0.4855, 0.7453], ["O", 0.1843, 0.078, 0.7331], ["O", 0.8322, 0.684, 0.6364], ["N", 0.8148, 0.67, 0.9618], ["O", 0.8483, 0.376, 0.9091], ["Zr", 0.0529, 0.526, 0.7153], ["Si", 0.2862, 0.9798, 0.8086], ["Si", 0.001, 0.9699, 0.8353], ["O", 0.4788, 0.2435, 0.7106], ["O", 0.503, 0.9703, 0.6374], ["O", 0.9391, 0.4181, 0.8553], ["O", 0.1496, 0.3074, 0.9626], ["O", 0.5271, 0.5448, 0.8605], ["O", 0.779, 0.7692, 0.7056], ["O", 0.9567, 0.4926, 0.6378], ["Si", 0.3574, 0.4348, 0.8518], ["O", 0.027, 0.0385, 0.6357], ["Si", 0.1456, 0.1519, 0.8848], ["O", 0.2884, 0.2795, 0.8692], ["Si", 0.8487, 0.1688, 0.6718], ["N", 0.5, 0.4957, 0.641], ["O", 0.1467, 0.6352, 0.7509], ["Zr", 0.587, 0.9155, 0.7239], ["N", 0.8571, 0.3224, 0.6846], ["O", 0.594, 0.7649, 0.7474], ["O", 0.0185, 0.1944, 0.8906], ["O", 0.3791, 0.7935, 0.8623], ["Si", 0.3981, 0.5174, 0.7881], ["Si", 0.2824, 0.6454, 0.8798], ["O", 0.6609, 0.3198, 0.9639], ["O", 0.5122, 0.004, 0.9621], ["Zr", 0.1842, 0.6818, 0.9391], ["Zr", 0.7353, 0.8231, 0.7926], ["O", 0.0218, 0.1279, 0.8239], ["O", 0.1261, 0.9772, 0.8118], ["N", 0.3717, 0.4174, 0.7563], ["N", 0.8366, 0.1691, 0.9597], ["O", 0.9719, 0.1269, 0.6843], ["O", 0.3404, 0.0973, 0.7809], ["N", 0.7423, 0.7931, 0.9115], ["O", 0.4848, 0.7853, 0.6859], ["N", 0.3212, 0.3904, 0.8149], ["Zr", 0.4771, 0.3078, 0.6657], ["Zr", 0.9949, 0.1635, 0.9373], ["O", 0.2582, 0.5063, 0.8611], ["O", 0.1706, 0.8418, 0.6407], ["O", 0.3564, 0.65, 0.9113], ["O", 0.0687, 0.6926, 0.6913], ["Zr", 0.9412, 0.951, 0.7266], ["Si", 0.1564, 0.8527, 0.6761], ["N", 0.7288, 0.4767, 0.6827], ["O", 0.9526, 0.9719, 0.9612], ["N", 0.2544, 0.255, 0.6795]]}, "definitions": "The barrier for holes is the channel's valence edge less the insulator's, and that for electrons is the insulator's conduction edge less the channel's. By our own rule, the glass's valence edge passes over one filled level for every 20 anions, which in oxides usually puts it 0.2 to 0.7 eV under the highest, and with nitrogen can put it further. Its conduction edge passes over up to as many empty levels that are spread over fewer than ten atoms.", "run_times": ["r²SCAN and HSE06 on the channel's crystal (8 atoms): 8 s on 16 vCPUs (Intel Xeon).", "melt, quench and vibrations of the glass with PET-MAD, 6 runs (107 atoms): 1,816 to 1,917 s each on 4 vCPUs (AMD EPYC).", "r²SCAN relaxation of the glass in the DFT code, 6 runs (107 atoms): 194 to 818 s each on 16 vCPUs (Intel Xeon).", "levels of the glass in the DFT code, once with HSE06 and twice with dielectric-dependent PBE0, 6 runs (107 atoms): 293 to 1,226 s each on 16 vCPUs (Intel Xeon).", "melt and quench of the insulator on the channel with PET-MAD, 10 runs (278 atoms): 1,260 to 1,897 s each on 16 vCPUs (AMD EPYC).", "r²SCAN relaxation of the stack in the DFT code, 10 runs (374 atoms): 201 to 649 s each on 16 vCPUs (Intel Xeon)."]}